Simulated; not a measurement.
{"material": "amorphous SiO₂/largely crystalline HfO₂ with an oxide layer of 75% P and 25% Al", "family": "dipole layers between amorphous silica and largely crystalline hafnia", "design": {"dopant": "P", "codopant": "Al", "share": 25}, "added_cations_1e14_per_cm2": {"Al": 1.81, "P": 5.44}, "method": "Learned potentials made this structure. NEP89 quenched the two films, and PET-MAD relaxed them, and then, with every mass set to 25 u, melted the middle of the stack at 5000 K, held it at 3200 K for 4.5 ps, cooled it to 1400 K in 9 ps and then to 100 K, and relaxed it. r²SCAN at 500 eV (PAW, Γ point, dipole correction) then relaxed it for up to 12 steps, towards 0.12 eV/Å. Atoms tagged 0 stayed where the potentials put them, and those tagged 2 moved as one body. The undoped stacks' and crystalline oxides' values were calculated beforehand in the DFT code, with the same PAW files. A threshold shift is the vacuum step of a blank, which is the same stack with a layer of HfO₂, less this stack's. In trials with P alone, no chain of bonds joined the silica to the hafnia in 3 of 16 cells. The shift of such a cell is that of two separate faces with the oxide between them, and not of a bonded gate stack.", "check_against_measurements": "This method missed its check: for six elements, differences between mean shifts were 0.32 V off, where 0.25 was allowed and predicting no change gives 0.44. That supports a large change's direction, and not its size. The other quantities are unchecked. Measured with Al alone, in other stacks: +40 mV for each 10¹⁴/cm² (Suarez-Segovia et al., IEEE Electron Device Letters), and +0.12 V for 0.56 nm of its oxide (Zheng et al., IEEE Transactions on Electron Devices, 2022). No measured shift was compared for P.", "limits": "There is no silicon channel, gate metal or fixed charge, and the layer was put at the interface by hand. The potentials have no explicit long-range electrostatics. PET-MAD's energies favour large dipoles more than r²SCAN's do, so it probably exaggerates differences between layers. The slab's free faces can set its gap. The melt's height is fixed by an assumed volume for each oxide, which the added thickness mostly repeats.", "note": "This is one small glass. Its step scatters from glass to glass by 0.6 to 1.2 V, depending on the layer, so only the mean of many is a prediction. A state's shares are as the DFT code divides it among the atoms, and another division would give other shares.", "zero_of_the_shifts": "The blank only adds HfO₂ to HfO₂, which should shift nothing, yet its vacuum step lies 0.26 ± 0.05 V from that of the stack with no layer, for an unknown cause. So the zero of these shifts is unsure by about that much, and those from the blank were mostly more negative than the measured ones.", "threshold_shift_of_all_cells_V": {"mean": -0.291, "standard_error": 0.093, "cells": 126, "mean_from_the_stack_with_no_layer": -0.027}, "r2SCAN": {"vacuum_step_hafnia_less_silica_eV": -2.744, "slab_gap_eV": 3.184, "highest_filled_state_shares": {"O": 0.95, "Si": 0.04, "Hf": 0.0, "P": 0.0, "Al": 0.01}, "lowest_empty_state_shares": {"O": 0.39, "Si": 0.0, "Hf": 0.61, "P": 0.0, "Al": 0.0}, "threshold_shift_V": 1.195, "largest_force_left_eV_per_angstrom": 0.08, "dopants": {"Al": {"effective_coordination_number": 4.41, "oxygen_bond_angstrom": 1.805, "share_of_its_oxygens_on_Si": 0.44, "share_of_its_oxygens_on_Hf": 0.44}, "P": {"effective_coordination_number": 3.9, "oxygen_bond_angstrom": 1.534, "share_of_its_oxygens_on_Si": 0.14, "share_of_its_oxygens_on_Hf": 0.68}}, "Si_O_Si_bridges": 44, "oxygens_on_one_Si": 8, "O_O_bonds": 0}, "structure_from_the_learned_potentials": {"cell_angstrom": [10.5, 10.5, 30.0], "elements": "O O Si O O O O O O O Si O O O Si Si O O Si Si O O Si Si O O Si O Si Si O Si Si Si Si Si O Si Si O Si O Si O O O O O Si O O O O O O Si O O O O O O O Si O O Si O O O O O Hf O O Hf O O O O O Hf Hf Hf O Hf O O O O Hf O O O Hf O O Hf Hf O O O O O O O Hf O O O Hf Hf Hf O O O O O O O O Hf O O O Hf Hf Hf O Hf O Hf O O Hf O O O O Hf Hf Hf O O O O O O O O O O P O Al P P P O Al O O O O O O P O O P", "tags": "01011101001011010000100101111100011100000000010100001111011111011111100021121221221111222221221111221121121221112112212122112112122221121122122111111111111111111111111111", "positions_angstrom": [[8.918, 8.432, 8.4], [3.053, 0.021, 12.247], [9.775, 1.052, 7.167], [7.918, 10.282, 10.183], [9.69, 8.366, 10.812], [5.473, 0.631, 11.07], [4.837, 8.443, 7.998], [10.417, 6.529, 12.606], [6.283, 1.078, 8.614], [0.777, 1.049, 6.579], [7.456, 7.575, 13.879], [5.702, 6.305, 5.57], [0.66, 0.526, 11.172], [4.999, 6.686, 10.046], [7.134, 6.383, 6.442], [1.449, 10.395, 12.417], [3.78, 4.45, 5.315], [2.109, 9.531, 5.454], [1.842, 8.138, 6.296], [5.511, 2.351, 7.969], [8.678, 8.453, 13.203], [2.535, 3.349, 7.269], [4.111, 5.93, 5.966], [8.585, 3.513, 10.488], [6.579, 3.515, 7.746], [0.881, 8.911, 12.66], [0.33, 1.584, 10.003], [4.04, 5.444, 12.255], [10.019, 8.067, 12.364], [8.421, 8.758, 9.907], [4.159, 5.885, 7.59], [8.142, 3.76, 7.468], [2.794, 3.078, 8.838], [4.79, 4.281, 13.194], [2.923, 4.325, 11.687], [0.316, 5.152, 13.33], [8.94, 2.442, 6.867], [2.239, 0.499, 6.153], [9.228, 8.556, 6.81], [8.087, 7.658, 6.04], [5.133, 6.892, 8.433], [8.111, 5.044, 6.443], [3.501, 2.99, 6.004], [4.367, 2.756, 9.037], [4.866, 2.257, 6.494], [10.05, 2.803, 10.706], [2.849, 6.98, 5.647], [6.344, 4.052, 13.273], [3.508, 9.333, 8.328], [3.264, 0.193, 7.434], [6.653, 6.576, 7.984], [2.259, 8.384, 7.865], [7.136, 7.904, 10.341], [1.522, 4.507, 12.48], [3.802, 3.138, 12.488], [4.233, 10.1, 11.226], [0.204, 7.961, 6.352], [2.646, 4.207, 10.08], [7.45, 2.334, 10.613], [8.027, 6.144, 14.3], [4.858, 8.71, 11.689], [1.109, 0.693, 13.822], [8.663, 4.085, 8.979], [6.795, 0.939, 10.162], [3.456, 9.838, 9.828], [8.257, 4.702, 11.471], [5.836, 7.52, 11.218], [1.746, 1.963, 9.316], [4.399, 5.356, 17.224], [9.102, 10.183, 6.558], [2.8, 1.732, 5.222], [9.939, 0.973, 8.787], [10.315, 7.959, 24.352], [5.525, 7.905, 17.675], [8.782, 2.498, 20.51], [6.814, 2.711, 24.354], [1.381, 5.083, 21.101], [1.568, 4.004, 24.726], [3.315, 1.236, 22.964], [6.639, 1.514, 19.438], [10.313, 9.21, 22.768], [3.315, 2.71, 24.352], [8.558, 0.796, 19.224], [0.007, 9.267, 20.674], [9.665, 5.253, 16.595], [8.003, 4.202, 17.011], [8.565, 1.565, 24.778], [3.315, 6.486, 22.966], [6.816, 6.486, 22.966], [8.563, 9.254, 24.726], [8.565, 5.373, 23.253], [8.542, 10.335, 21.097], [10.316, 6.488, 22.962], [1.564, 1.563, 24.776], [3.177, 0.646, 17.75], [8.34, 7.726, 20.782], [5.199, 0.451, 17.208], [0.079, 3.398, 20.85], [3.315, 7.96, 24.353], [5.064, 1.564, 24.778], [1.635, 10.224, 21.2], [7.419, 6.169, 18.956], [10.314, 1.237, 22.965], [4.042, 2.072, 18.963], [8.517, 5.184, 20.988], [5.065, 6.814, 24.778], [6.485, 9.359, 16.889], [6.814, 9.209, 22.769], [10.314, 3.961, 22.772], [6.718, 3.663, 18.452], [6.656, 9.192, 20.665], [6.734, 3.284, 20.598], [6.816, 7.958, 24.353], [3.046, 9.662, 18.898], [10.32, 1.406, 15.732], [5.061, 4.004, 24.726], [8.561, 4.006, 24.728], [0.247, 4.031, 18.861], [6.815, 1.236, 22.966], [4.961, 10.148, 21.112], [8.567, 6.813, 24.778], [5.065, 0.123, 23.253], [3.309, 6.919, 19.415], [1.705, 2.421, 20.877], [3.314, 3.96, 22.768], [3.558, 3.236, 20.651], [5.17, 6.377, 18.901], [1.564, 0.124, 23.251], [5.117, 4.762, 20.412], [5.064, 5.374, 23.254], [5.064, 9.254, 24.726], [8.563, 0.125, 23.253], [6.814, 3.959, 22.77], [7.358, 9.589, 18.78], [3.346, 8.79, 20.618], [1.563, 9.254, 24.724], [9.876, 6.53, 19.31], [5.352, 7.706, 20.508], [3.315, 9.208, 22.769], [10.315, 2.71, 24.354], [1.452, 6.177, 19.406], [1.564, 5.374, 23.254], [1.564, 6.813, 24.778], [5.16, 2.425, 21.376], [0.116, 9.388, 15.418], [4.29, 4.584, 14.798], [2.614, 4.258, 18.823], [1.369, 7.811, 20.568], [1.285, 6.378, 17.288], [1.59, 2.007, 18.04], [8.16, 0.326, 16.642], [6.472, 4.888, 16.027], [4.989, 4.442, 16.166], [9.088, 2.316, 17.734], [5.603, 2.11, 18.082], [1.491, 3.49, 18.1], [8.524, 6.417, 19.997], [0.649, 5.437, 16.302], [6.407, 7.069, 12.671], [7.976, 4.757, 13.196], [0.972, 5.672, 14.842], [10.24, 10.285, 19.035], [1.337, 3.995, 16.61], [9.619, 4.171, 13.671], [4.952, 2.963, 16.58], [8.116, 2.679, 15.612], [0.813, 0.156, 15.257], [6.835, 8.479, 15.108], [2.123, 0.347, 16.043], [8.919, 1.598, 16.347]]}, "structure_after_r2SCAN": {"cell_angstrom": [10.5, 10.5, 30.0], "elements": "O O Si O O O O O O O Si O O O Si Si O O Si Si O O Si Si O O Si O Si Si O Si Si Si Si Si O Si Si O Si O Si O O O O O Si O O O O O O Si O O O O O O O Si O O Si O O O O O Hf O O Hf O O O O O Hf Hf Hf O Hf O O O O Hf O O O Hf O O Hf Hf O O O O O O O Hf O O O Hf Hf Hf O O O O O O O O Hf O O O Hf Hf Hf O Hf O Hf O O Hf O O O O Hf Hf Hf O O O O O O O O O O P O Al P P P O Al O O O O O O P O O P", "tags": "01011101001011010000100101111100011100000000010100001111011111011111100021121221221111222221221111221121121221112112212122112112122221121122122111111111111111111111111111", "positions_angstrom": [[8.918, 8.432, 8.4], [3.047, -0.09, 12.256], [9.775, 1.052, 7.167], [7.955, 10.254, 10.193], [9.661, 8.193, 10.762], [5.502, 0.553, 11.071], [4.837, 8.443, 7.998], [10.47, 6.3, 12.538], [6.283, 1.078, 8.614], [0.777, 1.049, 6.579], [7.487, 7.294, 13.761], [5.702, 6.305, 5.57], [0.66, 0.426, 11.134], [4.968, 6.647, 10.037], [7.134, 6.383, 6.442], [1.444, 10.203, 12.327], [3.78, 4.45, 5.315], [2.109, 9.531, 5.454], [1.842, 8.138, 6.296], [5.511, 2.351, 7.969], [8.718, 8.182, 13.143], [2.535, 3.349, 7.269], [4.111, 5.93, 5.966], [8.602, 3.463, 10.459], [6.579, 3.515, 7.746], [0.934, 8.685, 12.494], [0.35, 1.54, 9.999], [4.059, 5.234, 12.284], [10.055, 7.834, 12.278], [8.41, 8.717, 9.896], [4.159, 5.885, 7.59], [8.142, 3.76, 7.468], [2.794, 3.078, 8.838], [4.821, 3.961, 13.045], [2.936, 4.19, 11.615], [0.308, 4.89, 13.23], [8.94, 2.442, 6.867], [2.239, 0.499, 6.153], [9.228, 8.556, 6.81], [8.087, 7.658, 6.04], [5.133, 6.892, 8.433], [8.111, 5.044, 6.443], [3.501, 2.99, 6.004], [4.367, 2.756, 9.037], [4.866, 2.257, 6.494], [10.065, 2.756, 10.703], [2.849, 6.98, 5.647], [6.374, 3.752, 13.151], [3.508, 9.333, 8.328], [3.264, 0.193, 7.434], [6.653, 6.576, 7.984], [2.259, 8.384, 7.865], [7.084, 7.918, 10.303], [1.552, 4.255, 12.442], [3.834, 2.909, 12.223], [4.254, 10.031, 11.237], [0.204, 7.961, 6.352], [2.629, 4.241, 10.021], [7.469, 2.288, 10.608], [7.996, 5.866, 14.242], [4.87, 8.641, 11.729], [1.007, 0.364, 13.78], [8.663, 4.085, 8.979], [6.812, 0.896, 10.15], [3.472, 9.795, 9.842], [8.273, 4.656, 11.439], [5.825, 7.458, 11.187], [1.777, 1.944, 9.354], [4.35, 4.647, 17.092], [9.102, 10.183, 6.558], [2.8, 1.732, 5.222], [9.939, 0.973, 8.787], [10.3, 7.206, 24.165], [5.63, 7.159, 17.528], [8.729, 1.771, 20.396], [6.8, 1.958, 24.167], [1.41, 4.379, 20.944], [1.553, 3.251, 24.539], [3.3, 0.482, 22.777], [6.608, 0.817, 19.214], [10.298, 8.457, 22.581], [3.3, 1.956, 24.165], [8.548, 0.101, 19.033], [0.038, 8.545, 20.469], [9.608, 4.759, 16.469], [7.96, 3.738, 17.06], [8.55, 0.812, 24.591], [3.3, 5.733, 22.779], [6.801, 5.732, 22.779], [8.548, 8.501, 24.539], [8.55, 4.62, 23.066], [8.548, 9.576, 20.906], [10.301, 5.735, 22.775], [1.549, 0.81, 24.589], [3.088, 0.036, 17.616], [8.062, 6.891, 20.679], [5.086, -0.204, 17.076], [0.001, 2.736, 20.638], [3.3, 7.206, 24.166], [5.05, 0.81, 24.591], [1.583, 9.567, 21.019], [7.652, 5.355, 18.673], [10.299, 0.484, 22.778], [3.988, 1.491, 18.757], [8.703, 4.472, 20.765], [5.05, 6.06, 24.591], [6.426, 8.763, 16.798], [6.799, 8.456, 22.582], [10.299, 3.207, 22.585], [6.559, 3.048, 18.369], [6.655, 8.482, 20.488], [6.649, 2.516, 20.452], [6.801, 7.205, 24.166], [3.022, 9.027, 18.748], [10.244, 0.885, 15.719], [5.046, 3.251, 24.54], [8.546, 3.252, 24.541], [0.207, 3.54, 18.698], [6.8, 0.483, 22.779], [4.97, 9.452, 20.949], [8.552, 6.06, 24.591], [5.05, -0.63, 23.066], [3.326, 6.266, 19.163], [1.63, 1.754, 20.638], [3.3, 3.206, 22.581], [3.471, 2.589, 20.47], [5.154, 5.654, 18.725], [1.549, -0.629, 23.064], [5.093, 4.117, 20.368], [5.05, 4.621, 23.067], [5.049, 8.5, 24.539], [8.548, -0.628, 23.066], [6.8, 3.205, 22.583], [7.385, 8.875, 18.631], [3.396, 8.092, 20.423], [1.548, 8.501, 24.537], [9.951, 6.216, 19.345], [5.316, 7.024, 20.302], [3.3, 8.455, 22.582], [10.3, 1.956, 24.167], [1.477, 5.557, 19.297], [1.549, 4.621, 23.067], [1.549, 6.06, 24.591], [5.058, 1.698, 21.176], [0.003, 8.906, 15.217], [4.305, 4.028, 14.666], [2.575, 3.674, 18.658], [1.505, 7.136, 20.53], [1.219, 5.881, 17.228], [1.517, 1.484, 17.831], [8.091, -0.144, 16.684], [6.48, 4.336, 15.954], [5.01, 3.814, 16.009], [9.055, 1.817, 17.713], [5.554, 1.468, 17.885], [1.436, 2.963, 17.907], [8.583, 5.742, 19.846], [0.586, 4.986, 16.196], [6.41, 6.88, 12.579], [7.976, 4.5, 13.139], [0.937, 5.342, 14.775], [10.248, 9.621, 18.862], [1.281, 3.526, 16.444], [9.616, 3.899, 13.566], [5.019, 2.319, 16.351], [8.072, 2.2, 15.586], [0.712, -0.327, 15.14], [6.83, 8.168, 14.985], [2.027, -0.245, 15.935], [8.853, 1.126, 16.318]]}, "run_times": ["melt and quench of 2 cells with the learned potential PET-MAD, 64 runs (170 atoms): 2,314 to 6,516 s each on 4 vCPUs (AMD EPYC, Intel Xeon).", "r²SCAN relaxation, 128 runs (170 atoms): 113 to 1,440 s each on 16 vCPUs (AMD EPYC, Intel Xeon).", "HSE06 single point, 3 runs (170 atoms): 576 to 967 s each on 16 vCPUs (AMD EPYC, Intel Xeon)."]}